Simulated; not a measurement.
{"formula": "TiIrSb", "space_group": "F-43m", "property": "relaxed structure and formation energy", "method": {"name": "r²SCAN", "program": "our DFT code", "known_error": "On compounds other than oxides and halides in our tests, it missed measured formation enthalpies by 0.06 eV per atom and volumes by 1.6% on average. Its competing phases and elements may have used one too. Put on one zero, their energies agreed within 0.13 meV per atom in nine of ten, but about one magnetic run in fifty ended in another state."}, "notes": ["A learned potential took the relaxation's first steps, and DFT finished it. No distortion of lower symmetry was looked for, except any that an order of spins or orbitals brings, so the crystal may be unstable against one.", "The values with spin–orbit coupling rest on a further run, with no atom moved. All the others leave it out. In our tests on six compounds, our DFT code and VASP differed by 0.01 eV per atom on average in the coupling's effect on the formation energy.", "The hull is built from a list of measured and predicted phases of these elements, in the same method. Most of those were relaxed by a learned potential and then loosely by DFT, which in a few left the potential's cell as it was.", "In our tests the cohesive energies of 22 transition metals missed by 0.4 eV per atom on average, and a compound carries its elements' errors in proportion.", "The formation energy is relative to ω-Ti (lower in r²SCAN than its usual form), fcc Ir and rhombohedral Sb.", "Our list of phases has no other structure of this formula, so none was compared.", "With spin–orbit coupling a gap in r²SCAN is usually too narrow, so it needn't be nearer the real one than the gap without."], "caution": "Some of these results are doubtful; see the notes after them.", "values": {"formation_energy_eV_per_atom": -0.937, "energy_above_hull_meV_per_atom": 0, "cohesive_energy_eV_per_atom": 5.72, "band_gap_eV": 1.07, "gap_is_direct": false, "least_direct_gap_eV": 1.95, "density_g_per_cm3": 10.4, "volume_Å3_per_atom": 19.26, "magnetic_order": "none", "formation_energy_with_spin_orbit_eV_per_atom": -0.925, "band_gap_with_spin_orbit_eV": 0.94, "least_direct_gap_with_spin_orbit_eV": 1.89, "dimensions_of_bonding": 3, "is_polar": false, "nearest_neighbours_Å": {"Ir–Sb": 2.66, "Ti–Ir": 2.66}, "neighbours": {"Ti": "4 Ir at 2.66 Å and 6 Sb at 3.07 Å", "Ir": "4 Ti at 2.66 Å and 4 Sb at 2.66 Å", "Sb": "4 Ir at 2.66 Å and 6 Ti at 3.07 Å"}, "lowest_mixture_of_other_formulas": [{"formula": "TiIr", "space_group": "Cmmm", "share_of_atoms": 0.5, "formation_energy_eV_per_atom": -0.957, "structure_is_from": "OQMD"}, {"formula": "IrSb3", "space_group": "Im-3", "share_of_atoms": 0.333, "formation_energy_eV_per_atom": -0.403, "structure_is_from": "the Materials Project"}, {"formula": "TiSb", "space_group": "P6_3/mmc", "share_of_atoms": 0.167, "formation_energy_eV_per_atom": -0.567, "structure_is_from": "the Materials Project"}], "energy_above_that_mixture_meV_per_atom": -230}, "measured": ["Measured: optical gap 2.4 eV (diffuse reflectance).", "Measured: smallest direct gap 2.4 eV (powder, diffuse reflectance)."], "structure": {"cell": {"a": 6.137}, "sites": [["Ti", "4a", 0, 0, 0], ["Ir", "4c", 0.25, 0.25, 0.25], ["Sb", "4b", 0.5, 0.5, 0.5]], "relaxed_in": "r²SCAN", "before_relaxation": {"source": "a calculated one from the Alexandria database", "space_group": "F-43m", "cell": {"a": 6.171}, "sites": [["Ti", "4a", 0, 0, 0], ["Ir", "4c", 0.25, 0.25, 0.25], ["Sb", "4b", 0.5, 0.5, 0.5]]}}, "notes_on_the_results": {"notes": ["The relaxed crystal is itself among the listed phases, one built by analogy with a form of TiCoSb.", "No moments survive from a start with parallel spins.", "The band gap is indirect, from Γ to X. The least direct gap lies at a point near k = (0.5, 0.5, 0). Here k is in the reciprocal axes of the conventional cell.", "Without spin–orbit coupling, a narrow gap in r²SCAN of a compound of Sb, Te, Hg or Tl can be too wide as well as too narrow."]}, "run_times": {"relaxation_and_ground_state": ["The learned potential PET-MAD, first guess at the structure, which DFT may not use (3 atoms): 15 s on 4 vCPUs (AMD EPYC).", "Our DFT code, r²SCAN single point, 3 runs (3 atoms): from 5 s (5×5×5 k-mesh) to 6 s (9×9×9 k-mesh) on 4 vCPUs (AMD EPYC), summing to 17 s.", "Our DFT code, r²SCAN relaxation (3 atoms, 6×6×6 k-mesh, 3 steps): 6 s on 4 vCPUs (AMD EPYC).", "Our DFT code, r²SCAN single point with band energies, 2 runs (3 atoms, 6×6×6 k-mesh): 5 s (bands at 15 k-points) and 8 s (bands at 46 k-points) on 4 vCPUs (AMD EPYC).", "Our DFT code, r²SCAN+SOC single point with band energies, 2 runs (3 atoms, 5×5×5 k-mesh): 7 s (bands at 9 k-points) and 7 s (with a search for the band edges over many further k-points) on 4 vCPUs (AMD EPYC).", "Together these used 4.3 vCPU-minutes."]}}